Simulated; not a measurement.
{"material": "amorphous SiO₂/largely crystalline HfO₂ with an oxide layer of 75% Li and 25% Eu", "family": "dipole layers between amorphous silica and largely crystalline hafnia", "design": {"dopant": "Li", "codopant": "Eu", "share": 25}, "added_cations_1e14_per_cm2": {"Eu": 1.81, "Li": 5.44}, "method": "Learned potentials made this structure. NEP89 quenched the two films, and PET-MAD relaxed them, and then, with every mass set to 25 u, melted the middle of the stack at 5000 K, held it at 3200 K for 4.5 ps, cooled it to 1400 K in 9 ps and then to 100 K, and relaxed it. r²SCAN in VASP at 420 eV (PAW, Γ point, dipole correction) then relaxed it for up to 12 steps, towards 0.12 eV/Å. Atoms tagged 0 stayed where the potentials put them, and those tagged 2 moved as one body. A threshold shift is the vacuum step of a blank, which is the same stack with a layer of HfO₂, less this stack's. The learned potential is poor for open 4f shells, so it melted Y in place of Eu, and only the DFT relaxation tells the two apart. There Eu is trivalent, with its 4f electrons held in the core, so their levels are left out of the gap. Our DFT code has no PAW file of Eu, Gd or Yb with 4f in the core, so VASP calculated these cells. The undoped ones are our DFT code's.", "check_against_measurements": "This method missed its check: for six elements, differences between mean shifts were 0.32 V off, where 0.25 was allowed and predicting no change gives 0.44. That supports a large change's direction, and not its size. The other quantities are unchecked. No measured shift was compared for Eu. No measured shift was compared for Li.", "limits": "There is no silicon channel, gate metal or fixed charge, and the layer was put at the interface by hand. The potentials have no explicit long-range electrostatics. PET-MAD's energies favour large dipoles more than r²SCAN's do, so it probably exaggerates differences between layers. The slab's free faces can set its gap. The melt's height is fixed by an assumed volume for each oxide, which the added thickness mostly repeats.", "note": "This is one small glass. Its step scatters from glass to glass by 0.6 to 1.2 V, depending on the layer, so only the mean of many is a prediction. A state's shares are of its weight inside VASP's PAW spheres, and another division would give other shares.", "zero_of_the_shifts": "The blank only adds HfO₂ to HfO₂, which should shift nothing, yet its vacuum step lies 0.26 ± 0.05 V from that of the stack with no layer, for an unknown cause. So the zero of these shifts is unsure by about that much, and those from the blank were mostly more negative than the measured ones.", "threshold_shift_of_all_cells_V": {"mean": -0.708, "standard_error": 0.075, "cells": 128, "mean_from_the_stack_with_no_layer": -0.443}, "r2SCAN": {"vacuum_step_hafnia_less_silica_eV": -1.117, "slab_gap_eV": 4.32, "highest_filled_state_shares": {"O": 0.94, "Si": 0.0, "Hf": 0.06, "Eu": 0.0, "Li": 0.0}, "lowest_empty_state_shares": {"O": 0.13, "Si": 0.0, "Hf": 0.84, "Eu": 0.03, "Li": 0.0}, "threshold_shift_V": -0.427, "largest_force_left_eV_per_angstrom": 0.115, "dopants": {"Eu": {"effective_coordination_number": 7.21, "oxygen_bond_angstrom": 2.427, "share_of_its_oxygens_on_Si": 0.5, "share_of_its_oxygens_on_Hf": 1.0}, "Li": {"effective_coordination_number": 3.07, "oxygen_bond_angstrom": 1.967, "share_of_its_oxygens_on_Si": 0.69, "share_of_its_oxygens_on_Hf": 0.75}}, "Si_O_Si_bridges": 38, "oxygens_on_one_Si": 20, "O_O_bonds": 0}, "structure_from_the_learned_potentials": {"cell_angstrom": [10.5, 10.5, 28.0], "elements": "O Si Si Si O O O Si O O O O O O O Si O O Si Si O O Si O O Si O O Si O Si O Si O Si O O O Si O O O O O Si Si O O O Si O O O O Si O O Si O O O O O Si O Si O Si Si Si O O O O O Hf O Hf O O Hf Hf Hf Hf Hf O O O Hf O O O O Hf O Hf O O O O O O O O O O O O O Hf O Hf Hf O Hf Hf O O O O Hf Hf O O O Hf O O Hf O Hf Hf Hf O O O Hf O O O O Hf O O Eu O Li Eu Li Li Li O O O O O Li Li", "tags": "11101010011010101100010010001110100001111110111101101010100001010011101011112111111121212122222122121222122212212221111121112221112222112212212111111111111111", "positions_angstrom": [[7.871, 6.927, 13.049], [6.403, 8.64, 10.474], [1.446, 5.484, 14.139], [6.634, 8.382, 7.503], [7.689, 4.516, 14.102], [3.826, 2.789, 8.818], [10.002, 8.35, 12.975], [9.465, 2.589, 8.271], [0.504, 2.255, 7.807], [4.487, 4.925, 15.95], [1.347, 8.004, 10.378], [0.215, 10.23, 7.764], [6.192, 7.015, 10.382], [9.564, 5.928, 6.083], [5.182, 9.296, 11.225], [0.152, 10.073, 6.129], [0.107, 3.231, 11.56], [7.728, 8.928, 11.473], [8.408, 1.641, 5.834], [4.251, 2.934, 7.278], [5.741, 6.997, 7.505], [4.9, 9.286, 14.258], [5.97, 5.375, 7.426], [7.142, 5.053, 6.362], [4.126, 3.422, 13.462], [5.689, 0.572, 6.096], [8.088, 7.968, 6.96], [10.138, 7.206, 8.394], [10.419, 1.755, 10.886], [1.511, 5.285, 12.543], [6.037, 5.431, 10.305], [8.391, 1.663, 7.469], [3.92, 3.462, 10.261], [6.766, 9.087, 8.945], [2.854, 0.858, 6.142], [1.548, 0.157, 5.47], [4.211, 0.313, 5.426], [1.112, 1.007, 10.023], [0.259, 6.969, 9.883], [6.895, 4.868, 11.582], [4.482, 4.977, 10.429], [2.53, 9.222, 12.798], [2.456, 3.488, 10.876], [4.683, 4.481, 6.979], [8.802, 7.819, 12.044], [3.518, 10.007, 13.72], [7.208, 0.202, 15.31], [9.25, 2.097, 9.808], [3.076, 2.492, 6.217], [7.01, 5.585, 13.047], [0.766, 5.385, 10.021], [6.43, 4.784, 8.862], [9.386, 6.972, 10.821], [9.149, 4.119, 7.874], [3.93, 5.188, 17.469], [2.651, 0.53, 7.752], [2.906, 0.135, 15.136], [9.586, 7.378, 6.86], [9.504, 0.503, 5.435], [8.792, 3.213, 5.435], [6.974, 1.133, 5.245], [4.913, 2.453, 11.064], [6.045, 9.573, 6.59], [4.932, 2.237, 12.638], [5.433, 1.809, 7.133], [8.686, 4.574, 6.38], [10.008, 0.732, 12.101], [10.4, 0.937, 13.708], [1.189, 4.416, 11.233], [1.196, 0.878, 8.386], [0.245, 10.123, 14.654], [10.424, 8.464, 5.963], [8.336, 2.481, 19.077], [1.274, 1.764, 13.649], [10.417, 5.641, 17.864], [6.539, 3.208, 18.441], [10.079, 1.272, 20.939], [1.23, 0.114, 16.543], [4.986, 7.738, 19.148], [9.672, 3.336, 16.74], [3.254, 8.547, 18.423], [9.828, 3.854, 18.669], [10.23, 7.579, 18.097], [6.644, 6.622, 18.473], [6.579, 5.05, 22.328], [1.939, 4.186, 14.934], [4.83, 9.002, 22.692], [7.021, 3.359, 16.408], [4.831, 7.634, 21.222], [10.405, 5.859, 14.571], [3.075, 3.8, 20.742], [6.579, 6.518, 20.933], [10.082, 3.8, 20.745], [10.079, 5.049, 22.331], [3.077, 1.271, 20.937], [0.337, 7.97, 14.823], [4.826, 3.753, 22.693], [1.332, 8.999, 22.694], [7.903, 4.932, 18.398], [10.078, 6.519, 20.938], [2.613, 0.086, 18.139], [1.331, 3.752, 22.705], [1.328, 0.942, 22.755], [8.329, 0.946, 22.753], [2.792, 4.141, 17.814], [8.325, 6.197, 22.752], [6.586, 3.798, 20.745], [4.83, 0.944, 22.747], [4.69, 2.104, 15.703], [4.83, 2.384, 21.221], [6.586, 9.048, 20.739], [8.414, 1.498, 16.346], [1.328, 7.634, 21.219], [1.328, 6.196, 22.752], [8.33, 7.636, 21.22], [5.748, 3.796, 14.858], [9.872, 0.452, 17.139], [4.775, 2.355, 19.069], [1.031, 2.599, 19.101], [1.458, 7.779, 19.105], [10.079, 10.296, 22.325], [2.836, 2.198, 18.442], [9.442, 7.564, 16.21], [3.45, 6.732, 17.316], [3.081, 6.52, 20.938], [6.581, 10.299, 22.324], [10.081, 9.048, 20.738], [4.625, 9.095, 16.919], [5.457, 0.24, 16.104], [8.369, 7.629, 18.985], [1.328, 2.387, 21.228], [8.331, 2.388, 21.226], [3.078, 10.295, 22.324], [8.334, 3.754, 22.703], [6.634, 1.068, 17.638], [5.594, 5.785, 13.801], [3.078, 5.048, 22.329], [6.583, 1.27, 20.934], [4.015, 0.965, 13.074], [4.831, 6.196, 22.755], [8.332, 9.002, 22.695], [2.813, 2.351, 14.694], [3.078, 9.047, 20.737], [5.268, 4.985, 18.414], [4.683, 7.237, 15.411], [1.227, 8.604, 16.702], [6.22, 9.647, 12.826], [8.704, 5.352, 16.024], [3.264, 8.619, 11.089], [0.954, 9.073, 11.828], [6.763, 10.478, 19.32], [1.959, 2.07, 16.559], [6.64, 6.714, 16.53], [2.157, 6.903, 14.573], [9.21, 1.756, 14.429], [6.361, 2.319, 13.348], [1.211, 3.875, 16.588], [8.175, 2.798, 13.214]]}, "structure_after_r2SCAN": {"cell_angstrom": [10.5, 10.5, 28.0], "elements": "O Si Si Si O O O Si O O O O O O O Si O O Si Si O O Si O O Si O O Si O Si O Si O Si O O O Si O O O O O Si Si O O O Si O O O O Si O O Si O O O O O Si O Si O Si Si Si O O O O O Hf O Hf O O Hf Hf Hf Hf Hf O O O Hf O O O O Hf O Hf O O O O O O O O O O O O O Hf O Hf Hf O Hf Hf O O O O Hf Hf O O O Hf O O Hf O Hf Hf Hf O O O Hf O O O O Hf O O Eu O Li Eu Li Li Li O O O O O Li Li", "tags": "11101010011010101100010010001110100001111110111101101010100001010011101011112111111121212122222122121222122212212221111121112221112222112212212111111111111111", "positions_angstrom": [[7.837, 6.874, 13.047], [6.366, 8.628, 10.466], [1.364, 5.494, 14.169], [6.634, 8.382, 7.503], [7.604, 4.464, 14.104], [3.826, 2.789, 8.818], [9.936, 8.349, 13.016], [9.465, 2.589, 8.271], [0.504, 2.255, 7.807], [4.386, 4.915, 15.954], [1.326, 8.007, 10.394], [0.215, 10.23, 7.764], [6.201, 7.002, 10.374], [9.564, 5.928, 6.083], [5.108, 9.256, 11.189], [0.152, 10.073, 6.129], [0.079, 3.22, 11.567], [7.653, 8.922, 11.517], [8.408, 1.641, 5.834], [4.251, 2.934, 7.278], [5.741, 6.997, 7.505], [4.832, 9.368, 14.264], [5.97, 5.375, 7.426], [7.142, 5.053, 6.362], [4.021, 3.439, 13.5], [5.689, 0.572, 6.096], [8.088, 7.968, 6.96], [10.138, 7.206, 8.394], [10.389, 1.745, 10.895], [1.43, 5.282, 12.573], [6.017, 5.424, 10.298], [8.391, 1.663, 7.469], [3.879, 3.485, 10.252], [6.766, 9.087, 8.945], [2.854, 0.858, 6.142], [1.548, 0.157, 5.47], [4.211, 0.313, 5.426], [1.085, 0.997, 10.027], [0.227, 6.981, 9.894], [6.839, 4.837, 11.583], [4.453, 4.998, 10.399], [2.464, 9.199, 12.831], [2.411, 3.528, 10.851], [4.683, 4.481, 6.979], [8.748, 7.817, 12.071], [3.422, 10.041, 13.738], [7.13, 0.2, 15.372], [9.236, 2.096, 9.804], [3.076, 2.492, 6.217], [6.953, 5.545, 13.05], [0.705, 5.397, 10.044], [6.43, 4.784, 8.862], [9.348, 7.02, 10.821], [9.149, 4.119, 7.874], [3.812, 5.181, 17.466], [2.651, 0.53, 7.752], [2.809, 0.15, 15.158], [9.586, 7.378, 6.86], [9.504, 0.503, 5.435], [8.792, 3.213, 5.435], [6.974, 1.133, 5.245], [4.841, 2.489, 11.098], [6.045, 9.573, 6.59], [4.813, 2.252, 12.668], [5.433, 1.809, 7.133], [8.686, 4.574, 6.38], [9.963, 0.735, 12.122], [10.322, 0.939, 13.742], [1.136, 4.425, 11.248], [1.196, 0.878, 8.386], [0.188, 10.125, 14.68], [10.424, 8.464, 5.963], [8.212, 2.506, 19.103], [1.18, 1.791, 13.7], [10.251, 5.678, 17.916], [6.414, 3.221, 18.465], [9.944, 1.285, 20.945], [1.146, 0.117, 16.572], [4.844, 7.737, 19.162], [9.56, 3.325, 16.788], [3.12, 8.546, 18.418], [9.7, 3.869, 18.698], [10.1, 7.619, 18.131], [6.51, 6.615, 18.516], [6.444, 5.064, 22.333], [1.838, 4.192, 14.97], [4.695, 9.016, 22.698], [6.908, 3.376, 16.44], [4.695, 7.648, 21.227], [10.337, 5.903, 14.61], [2.94, 3.814, 20.747], [6.444, 6.532, 20.939], [9.947, 3.813, 20.75], [9.943, 5.062, 22.336], [2.942, 1.284, 20.942], [0.279, 7.988, 14.864], [4.691, 3.767, 22.698], [1.196, 9.013, 22.699], [7.766, 4.935, 18.443], [9.943, 6.532, 20.943], [2.495, 0.095, 18.172], [1.196, 3.766, 22.71], [1.193, 0.955, 22.76], [8.194, 0.959, 22.759], [2.682, 4.128, 17.818], [8.19, 6.211, 22.757], [6.451, 3.811, 20.75], [4.695, 0.957, 22.752], [4.599, 2.101, 15.72], [4.694, 2.398, 21.226], [6.451, 9.061, 20.744], [8.324, 1.493, 16.398], [1.193, 7.647, 21.224], [1.193, 6.209, 22.757], [8.194, 7.65, 21.225], [5.66, 3.786, 14.884], [9.78, 0.434, 17.157], [4.65, 2.365, 19.087], [0.907, 2.618, 19.123], [1.328, 7.794, 19.122], [9.944, 10.31, 22.33], [2.713, 2.204, 18.478], [9.37, 7.633, 16.244], [3.331, 6.728, 17.333], [2.946, 6.533, 20.943], [6.446, 10.313, 22.329], [9.946, 9.062, 20.743], [4.502, 9.125, 16.938], [5.37, 0.255, 16.138], [8.238, 7.622, 19.006], [1.193, 2.4, 21.234], [8.196, 2.402, 21.232], [2.943, 10.309, 22.329], [8.199, 3.767, 22.708], [6.531, 1.097, 17.663], [5.536, 5.769, 13.798], [2.943, 5.062, 22.334], [6.447, 1.284, 20.939], [3.859, 0.998, 13.064], [4.696, 6.21, 22.76], [8.197, 9.016, 22.7], [2.718, 2.366, 14.736], [2.943, 9.061, 20.742], [5.15, 4.987, 18.416], [4.546, 7.254, 15.379], [1.188, 8.611, 16.721], [6.125, 9.638, 12.82], [8.572, 5.387, 16.063], [3.18, 8.572, 11.098], [0.89, 9.065, 11.854], [6.597, 10.498, 19.334], [1.863, 2.058, 16.588], [6.532, 6.722, 16.584], [2.101, 6.905, 14.598], [9.115, 1.727, 14.474], [6.237, 2.299, 13.394], [1.074, 3.847, 16.613], [8.056, 2.737, 13.254]]}, "run_times": ["melt and quench of 2 cells with the learned potential PET-MAD, 64 runs (158 atoms): 2,385 to 8,023 s each on 4 vCPUs (AMD EPYC, Intel Xeon).", "r²SCAN relaxation in VASP, 128 runs (158 atoms): 841 to 3,343 s each on 16 vCPUs (AMD EPYC, Intel Xeon).", "HSE06 single point in VASP, 4 runs (158 atoms): 1,158 to 1,667 s each on 16 vCPUs (AMD EPYC, Intel Xeon)."]}